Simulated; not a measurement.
{"formula": "NaGaSeS", "space_group": "I2_12_12_1", "property": "refractive index and optical absorption", "method": {"name": "r²SCAN+rVV10 by independent particles, moved to HSE06's gap, without excitons, local fields, phonons or spin–orbit coupling", "program": "dft", "known_error": "In our tests on 54 crystals with direct gaps over 1.2 eV, it missed the refractive index measured below the gap by 3% on average, while Abbe numbers were about a quarter too high, and absorption near the edge was often only half the measured."}, "notes": ["The onsets share the error of HSE06's gap. In our tests on 150 semiconductors to which it gave 1 to 4 eV, HSE06 missed the measured gap by 0.3 eV on average, and was up to about 1 eV too narrow in ionic ones.", "The remaining notes are on the crystal's structure and ground state.", "The gap in r²SCAN+rVV10 is typically 20 to 30% too narrow, by our tests."], "values": {"refractive_index_at_long_wavelengths": 2.2, "electronic_permittivity": 4.84, "refractive_index_at_589_nm": 2.3, "refractive_index_at_589_nm_by_polarisation": {"along a": 2.32, "along b": 2.33, "along c": 2.26}, "birefringence_at_long_wavelengths": 0.076, "birefringence_at_589_nm": 0.073, "abbe_number": 16, "onset_of_direct_absorption_at_1_per_μm_eV": 3.41, "onset_above_band_gap_eV": 0.12, "onset_of_direct_absorption_at_10_per_μm_eV": 4.32, "direct_absorption_at_589_nm_per_μm": 0, "efficiency_of_an_ideal_solar_cell_0.5_μm_thick_by_direct_absorption_percent": 1.6}, "structure": {"cell": {"a": 6.406, "b": 6.558, "c": 9.104}, "sites": [["Na", "4c", 0, 0.25, 0.0983], ["Ga", "4c", 0, 0.25, 0.6198], ["Se", "4a", 0.7006, 0, 0.25], ["S", "4b", 0.25, 0.9333, 0]], "relaxed_in": "r²SCAN+rVV10", "starting_structure": "a calculated one from the Open Quantum Materials Database"}, "ground_state": {"method": "r²SCAN+rVV10", "program": "dft", "energy_above_hull_meV_per_atom": 7, "magnetic_order": "none"}, "notes_on_the_results": {"notes": ["Every transition is moved up by 0.50 eV, which makes the least direct gap 3.29 eV, as in HSE06. That is also its band gap.", "The transition across r²SCAN+rVV10's least direct gap, at Γ, is allowed: its Kane energy 2|p|²/m is 3.13 eV, as a mean over polarisations (0.00 along a, 0.00 along b and 9.4 along c).", "Some polarisation reaches 1 per μm at 3.31 eV, and at 3.86 eV all of them do, a spread of 0.55 eV. By axis, it is first reached at 3.83 eV along a, 3.86 eV along b and 3.31 eV along c.", "Up to 10 eV, the mean ε₂, smoothed by 0.1 eV, has peaks of 7.3 at 4.9 eV, 8.8 at 5.9 eV and 8.1 at 7.2 eV."]}, "run_times": {"this_property": ["HSE06 single point with band energies (8 atoms, 48 k-points, bands at 2 k-points): 20 s on 16 vCPUs (AMD EPYC).", "r²SCAN+rVV10 single point with independent-particle optics (8 atoms, 108 k-points, 54-point k-mesh for the optics, 80 bands, k·p interpolation between the k-points): 33 s on 4 vCPUs (Intel Xeon).", "r²SCAN+rVV10 single point with independent-particle optics (8 atoms, 108 k-points, 1 k-point for the optics, 17 empty bands): 25 s on 4 vCPUs (Intel Xeon).", "Together these used 9.2 vCPU-minutes."]}}